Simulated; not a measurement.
{"formula": "Ba3NF3", "space_group": "P2_1/m", "property": "point defect", "of": {"defect": "interstitial N"}, "method": {"name": "HSE06 supercell at one k-point, with the atoms held where r²SCAN left them after a search in PBEsol, and corrected for its size", "program": "VASP 6.6.1, with our DFT code for the band gap and the permittivities, and pydefect 0.10.1 for the correction"}, "notes": ["Charges from +3 to −3 were calculated, in a supercell of 56 atoms whose images lie 11.1 Å apart. There, at one mean-value k-point, away from Γ, VASP relaxed 36 defect structures with PBEsol, and then, with r²SCAN, the best at each charge that the defect held. A relaxation stops, often at its first step in the second functional, once it is predicted to gain under 4 meV more in the first or 8 meV in the second, and that gain is counted. One that runs out of steps may have up to 50 meV left. The size correction (after Kumagai and Oba) uses a static permittivity of 14 to 37 by axis.", "Each charge's spin was chosen at a k-point that splits degenerate levels, and in PBEsol unless another came close there, so a higher one may be the true one. Only its likeliest places were calculated, so a lower one may have been missed. Only the nearest neighbours are listed, so longer bonds may be left out.", "The remaining notes are on the crystal's structure and ground state.", "The gap in r²SCAN is typically 20 to 30% too narrow, by our tests."], "caution": "Some of these results are doubtful; see the notes after them.", "structure": {"cell": {"a": 7.602, "b": 4.052, "c": 10.602, "beta": 102.14}, "sites": [["Ba", "2e", 0.0831, 0.25, 0.3677], ["Ba", "2e", 0.2247, 0.25, 0.9244], ["Ba", "2e", 0.5933, 0.25, 0.3453], ["N", "2e", 0.1675, 0.25, 0.657], ["F", "2e", 0.0103, 0.25, 0.108], ["F", "2e", 0.5544, 0.25, 0.0977], ["F", "2e", 0.6478, 0.25, 0.6053]], "relaxed_in": "r²SCAN", "starting_structure": "a calculated one from the Alexandria database"}, "values": {"host_band_gap_eV": 2.27, "stable_charges": [3, 2, 1, 0, -1], "further_charges_may_be_stable": true, "transition_levels": [{"charges": "+3/+2", "above_valence_band_eV": 0.14, "below_conduction_band_eV": 2.14}, {"charges": "+2/+1", "above_valence_band_eV": 0.28, "below_conduction_band_eV": 2.0}, {"charges": "+1/0", "above_valence_band_eV": 1.2, "below_conduction_band_eV": 1.07}, {"charges": "0/-1", "above_valence_band_eV": 1.82, "below_conduction_band_eV": 0.45}]}, "ground_state": {"method": "r²SCAN", "program": "our DFT code", "energy_above_hull_meV_per_atom": 41, "magnetic_order": "none"}, "notes_on_the_results": {"notes": ["VASP then ran HSE06 on five of the defect's structures and on the perfect cell, with the atoms held. Those are the states that were stable in r²SCAN or might become so, and the hybrid hasn't tested any other charge. The valence-band top is the perfect cell's highest level, moved by r²SCAN's step from its k-point to the true top, and the gap of 2.3 eV is HSE06's by our DFT code.", "As the Fermi level rises through the gap, the defect's charge goes from +3 to +2, then +1, then 0, then −1. (+3/+2) lies 0.14 eV above the valence-band top and 2.14 eV below the conduction-band bottom. (+2/+1) lies 0.28 eV above the valence-band top and 2.00 eV below the conduction-band bottom. (+1/0) lies 1.20 eV above the valence-band top and 1.07 eV below the conduction-band bottom. (0/−1) lies 1.82 eV above the valence-band top and 0.45 eV below the conduction-band bottom.", "Counting from the valence-band top, the study from r²SCAN's energies, in the same gap, has (+2/+1) at 0.35 eV; (+1/0) at 1.20 eV; (0/−1) at 1.77 eV.", "At a charge of −1, it has 1 N at 1.33 Å. At a charge of 0, with one unpaired electron and 84% of the atoms' spin on two N, it has 1 N at 1.30 Å. At a charge of +1, with two unpaired electrons and 85% of the atoms' spin on two N, it has 1 N at 1.26 Å. At a charge of +2, with one unpaired electron and 87% of the atoms' spin on three N, it has 1 N at 1.23 Å. At a charge of +3, it has 2 N at 1.33 Å, and one N atom has moved 1.5 Å towards it.", "At a charge of +3, HSE06 leaves a force of 1.0 eV/Å, net of any in the perfect cell, on an atom, so that state might gain up to some tenths of an eV by relaxing.", "That near the valence-band top, and at so high a charge, (+3/+2) and (+2/+1) may not lie in the gap at all, given the error of the correction for the cell's size. The search stops at a charge of +3, though the defect has more electrons to lose. So a level may be missing where the Fermi level is low.", "The charge +2 is stable by only 0.07 eV, which is within this method's error, so it may not be stable at all. In the study in r²SCAN, the last hole at a charge of +3 and +2 is bound hardly more deeply, if at all, than one that traps itself in the perfect crystal, which gains 0.48 eV with its self-interaction avoided. So it may belong or pass to the host, and those charges may not be stable."], "on_the_method": {"known_error": "This sort of defect wasn't checked systematically, but donors' levels deeper than 0.1 eV were 0.3 eV from measured ones on average, and anion vacancies' 0.5 eV."}}, "run_times": {"this_property": ["Our DFT code, r²SCAN single point (14 atoms, 30 k-points): 10 s on 4 vCPUs (Intel Xeon).", "Our DFT code, HSE06 single point with band energies (14 atoms, 30 k-points, bands at 5 k-points): 84 s on 16 vCPUs (AMD EPYC).", "Our DFT code, r²SCAN single point with band energies (14 atoms, 70 k-points, bands at 4 k-points): 17 s on 4 vCPUs (Intel Xeon).", "Our DFT code, r²SCAN DFPT Γ-point phonons, permittivity and Born charges with their ground state (14 atoms, 48 k-points, further k-points of its own for the field's response): 52 s on 16 vCPUs (AMD EPYC).", "pydefect, finite-size charge corrections, 44 runs: 2 to 3 s each on 4 vCPUs (AMD EPYC), summing to 2.0 min.", "Its runs, timed or not, include those on the perfect crystal, and the semilocal search for the defect's structures."]}}